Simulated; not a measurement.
{"material": "IrSn on AlN(000-1)", "family": "contacts to nitride semiconductors", "design": {"semiconductor": "AlN", "face": "(000-1)", "contact": "IrSn"}, "name": "IrSn on AlN(000-1)", "semiconductor": "AlN", "semiconductor_face": "(000-1)", "contact": "IrSn", "contact_structure": "relaxed from COD 1522618", "contact_space_group": "P6_3/mmc", "spin": "none, so any magnetic order is left out", "terminating_element": null, "segregated_element": null, "method": "Periodic cells of alternating semiconductor and contact, each with two interfaces and its own orientation of the contact, which takes the strain. The learned potential PET-MAD chose each cell's endings and arrangement. Our DFT code then relaxed all but the semiconductor's middle in r²SCAN (PAW, 480 eV). A barrier joins r²SCAN's Fermi level to the bulk's HSE06 band edges through the electrostatic potential in that middle, with spin–orbit coupling in the valence edge. It is the named face's, and the interface energy is the mean of that face's and the opposite one's. The interface energy is against the bulk semiconductor and the strained contact, whose strain energy is the learned potential's, at the chemical potentials given, which are in the middle of any range that is left free, and against the pure element for any added atoms. That with no reservoir has each cell at the potentials that favour it least, of those that the two crystals allow. A relaxation has settled once its forces are under 0.12 eV/Å and the next step promises under 0.03 eV, or once they are under 0.35 eV/Å and two steps have gained under 0.03 eV.", "check_against_measurements": {"summary": "This method failed its comparison with measurements on such contacts. Against published electron barriers of 13 contacts on GaN and AlN, it was 1.16 eV off (root mean square), though studies of n-type and p-type layers differ by more than that among themselves. Within one study, the difference between two contacts was 1.00 eV off, which is worse than the 0.42 eV of predicting none. AlGaN₂, BN, most compounds and interface energies are unchecked. That comparison came before the search was made to favour stoichiometric faces, and a rerun of most of its cases was still worse than predicting none. The calculated gaps of GaN and AlN are 3.15 and 5.61 eV, against a measured 3.43 (Liu et al., MRS Proceedings) and 6.02 (Physical Review B 82, 075208, 2010). So these values are this method's, and aren't known to be a real contact's.", "properties": {}}, "notes": ["on this polar face the barrier is rough, as the potential's slope in the semiconductor's middle is followed in a straight line to the face", "every interface is clean and at 0 K; the search lets the outer 3 to 4 Å of each crystal mix, which for a reactive metal can take up most or all of the contact, as that may be only 11 Å thick", "the search is short and can miss the lowest arrangement, and the barriers have no image lowering or band bending", "the k-mesh is shifted to leave out the zone's centre, so states at a band's very edge aren't sampled; a negative barrier means that the Fermi level lies in the band, and its size is rough", "VASP supplied the band edges' small steps from the k-mesh to the true extrema, and the spin–orbit shift", "in choosing the cells, any more or less N than a stoichiometric face has was priced at whichever end of the semiconductor's range of chemical potentials favours it least", "the search could add or remove outer atoms, so the element that meets the contact needn't be the one that usually ends this face"], "electron_barrier_eV": 2.82, "hole_barrier_eV": 2.79, "hse06_band_gap_eV": 5.61, "interface_energy_J_per_m2": 2.1, "interface_energy_with_no_reservoir_J_per_m2": 2.22, "values_are": "means over the cells", "cells_without_a_result": 0, "barrier_standard_error_eV": 0.52, "barrier_standard_error_is": "from these cells' scatter", "chemical_potentials_against_the_elements_eV": {"Al": -1.63, "N": -1.63, "Ir": -0.32, "Sn": -0.32}, "cells": [{"contact_face": "(0001)", "contact_strains_percent": [3.0, 3.0], "area_angstrom2": 58.5, "formula": "Al63Ir22N63Sn26", "electron_barrier_eV": 2.3, "hole_barrier_eV": 3.31, "interface_energy_J_per_m2": 2.02, "rough_electron_barrier_at_the_opposite_face_eV": 2.64, "k_mesh": [4, 4, 1], "largest_force_eV_per_angstrom": 0.07, "relaxation_settled": true, "thickest_mixed_layer_angstrom": 0.0, "contact_atoms": 48, "contact_atoms_over_3.6_angstrom_from_the_semiconductors": 35, "structure_from_the_learned_potential": {"lattice_angstrom": [[6.212, 5.38, 0.0], [-7.765, 2.69, 0.0], [-3.884, 1.345, 39.527]], "species": ["Ir", "Ir", "Ir", "Ir", "Sn", "Sn", "Sn", "Sn", "Ir", "Ir", "Al", "Al", "Al", "Al", "Al", "Al", "Al", "N", "N", "N", "N", "N", "N", "N", "Al", "Al", "Al", "Al", "Al", "Al", "Al", "N", "N", "N", "N", "N", "N", "N", "Al", "Al", "Al", "Al", "Al", "Al", "Al", "N", "N", "N", "N", "N", "N", "N", "Al", "Al", "Al", "Al", "Al", "Al", "Al", "N", "N", "N", "N", "N", "N", "N", "Al", "Al", "Al", "Al", "Al", "Al", "Al", "N", "N", "N", "N", "N", "N", "N", "Al", "Al", "Al", "Al", "Al", "Al", "Al", "N", "N", "N", "N", "N", "N", "N", "Al", "Al", "Al", "Al", "Al", "Al", "Al", "N", "N", "N", "N", "N", "N", "N", "Al", "Al", "Al", "Al", "Al", "Al", "Al", "N", "N", "N", "N", "N", "N", "N", "Al", "Al", "Al", "Al", "Al", "Al", "Al", "N", "N", "N", "N", "N", "N", "N", "Sn", "Sn", "Sn", "Ir", "Sn", "Sn", "Sn", "Ir", "Ir", "Ir", "Sn", "Sn", "Sn", "Sn", "Ir", "Ir", "Ir", "Ir", "Sn", "Sn", "Sn", "Sn", "Ir", "Ir", "Ir", "Ir", "Sn", "Sn", "Sn", "Sn", "Ir", "Ir", "Ir", "Ir", "Sn", "Sn", "Sn", "Sn"], "cartesian_positions_angstrom": [[-1.551, 0.895, -14.563], [-5.382, 2.411, -14.469], [1.678, 3.462, -14.46], [-2.492, 4.892, -14.456], [0.006, 5.384, -13.352], [-3.032, 2.603, -13.13], [3.924, 4.143, -13.126], [0.666, 1.323, -13.127], [-4.656, 4.484, -12.447], [-1.551, 0.898, -11.806], [1.672, 2.595, -10.336], [-4.635, 2.84, -10.336], [-3.246, 5.325, -10.339], [0.001, 5.38, -10.298], [-1.526, 2.721, -10.138], [3.065, 5.386, -10.134], [-1.537, 8.031, -10.137], [0.085, 3.578, -9.765], [1.518, 6.354, -9.765], [-1.602, 6.207, -9.766], [-6.225, 3.546, -9.593], [-3.063, 3.595, -9.593], [3.078, 3.616, -9.592], [-1.552, 0.896, -9.586], [0.04, 3.586, -7.786], [1.533, 6.312, -7.786], [-1.574, 6.242, -7.786], [-6.208, 3.579, -7.711], [3.097, 3.586, -7.711], [-3.101, 3.594, -7.712], [-1.552, 0.896, -7.677], [0.0, 5.379, -7.226], [-1.521, 2.701, -7.186], [-1.558, 8.036, -7.186], [3.079, 5.401, -7.186], [-3.109, 5.386, -7.156], [1.549, 2.684, -7.156], [-4.651, 2.69, -7.156], [-4.657, 2.686, -5.254], [-3.103, 5.382, -5.254], [-1.54, 2.698, -5.262], [0.0, 5.38, -5.285], [0.002, -0.014, -5.262], [1.55, 2.69, -5.254], [3.094, 5.386, -5.262], [-6.216, 3.583, -4.69], [3.106, 3.591, -4.69], [-3.102, 3.583, -4.69], [-1.547, 6.27, -4.687], [-1.553, 0.896, -4.702], [0.002, 3.595, -4.687], [1.544, 6.273, -4.688], [-6.212, 3.586, -2.781], [3.106, 3.586, -2.781], [-3.106, 3.586, -2.781], [-1.553, 6.276, -2.781], [-1.553, 0.897, -2.781], [0.0, 3.586, -2.781], [1.553, 6.276, -2.781], [-4.659, 2.69, -2.193], [-3.106, 5.38, -2.193], [-1.553, 2.69, -2.193], [0.0, 5.38, -2.193], [0.0, 0.0, -2.193], [1.553, 2.69, -2.193], [3.106, 5.38, -2.193], [-4.659, 2.69, -0.294], [-3.106, 5.38, -0.294], [-1.553, 2.69, -0.294], [0.0, 5.38, -0.294], [0.0, 0.0, -0.294], [1.553, 2.69, -0.294], [3.106, 5.38, -0.294], [-6.212, 3.586, 0.294], [3.106, 3.586, 0.294], [-3.106, 3.586, 0.294], [-1.553, 6.276, 0.294], [-1.553, 0.897, 0.294], [0.0, 3.586, 0.294], [1.553, 6.276, 0.294], [-6.212, 3.586, 2.193], [3.106, 3.586, 2.193], [-3.106, 3.586, 2.193], [-1.553, 6.276, 2.193], [-1.553, 0.897, 2.193], [0.0, 3.586, 2.193], [1.553, 6.276, 2.193], [-4.659, 2.69, 2.781], [-3.106, 5.38, 2.781], [-1.553, 2.69, 2.781], [0.0, 5.38, 2.781], [0.0, 0.0, 2.781], [1.553, 2.69, 2.781], [3.106, 5.38, 2.781], [-4.66, 2.689, 4.675], [-3.104, 5.378, 4.675], [-1.553, 2.69, 4.675], [0.001, 5.38, 4.673], [0.002, 0.001, 4.675], [1.554, 2.692, 4.675], [3.108, 5.378, 4.675], [-6.21, 3.59, 5.282], [3.109, 3.583, 5.282], [-3.109, 3.585, 5.282], [-1.551, 6.276, 5.278], [-1.552, 0.896, 5.274], [-0.0, 3.587, 5.278], [1.553, 6.274, 5.278], [-1.552, 0.897, 7.16], [1.551, 6.269, 7.166], [-1.545, 6.278, 7.165], [-0.005, 3.592, 7.165], [-3.111, 3.58, 7.17], [3.115, 3.585, 7.17], [-6.215, 3.594, 7.17], [3.108, 5.376, 7.772], [-1.555, 2.69, 7.772], [0.002, 0.002, 7.772], [1.551, 2.706, 7.785], [-3.09, 5.372, 7.785], [-4.672, 2.68, 7.786], [0.0, 5.379, 7.788], [3.133, 5.37, 9.651], [-1.571, 2.672, 9.653], [-0.004, 0.026, 9.652], [1.548, 2.733, 9.665], [-3.063, 5.362, 9.664], [-4.692, 2.661, 9.665], [0.002, 5.378, 9.678], [-1.552, 0.896, 10.226], [3.154, 3.561, 10.248], [-3.15, 3.555, 10.249], [-6.214, 3.64, 10.249], [1.562, 6.217, 10.29], [-0.053, 3.608, 10.294], [-1.506, 6.31, 10.29], [3.639, 3.618, 12.377], [-3.342, 3.111, 12.377], [1.261, 1.34, 12.378], [-1.551, 0.895, 12.37], [1.9, 5.834, 12.467], [-1.339, 6.793, 12.468], [-0.553, 3.506, 12.473], [1.572, 3.556, 13.944], [-2.357, 4.93, 13.944], [-5.413, 2.269, 13.937], [0.005, 5.376, 15.415], [3.903, 4.066, 15.526], [-3.082, 2.662, 15.53], [0.753, 1.342, 15.53], [-2.302, 4.933, 16.72], [1.549, 3.604, 16.722], [-5.441, 2.214, 16.706], [-1.545, 0.894, 16.736], [-0.762, 3.16, 18.164], [-4.653, 4.483, 18.119], [2.313, 5.824, 18.181], [-1.535, 7.154, 18.182], [-2.33, 4.914, 19.513], [1.551, 3.572, 19.514], [-5.426, 2.259, 19.485], [-1.544, 0.911, 19.478], [0.006, 5.385, 20.901], [3.888, 4.036, 20.832], [-3.109, 2.688, 20.92], [0.783, 1.34, 20.919], [-2.362, 4.977, 22.299], [1.618, 3.598, 22.299], [-5.434, 2.235, 22.251], [-1.57, 0.839, 22.276], [-0.77, 3.138, 23.447], [-4.643, 4.51, 23.702], [2.355, 5.805, 23.703], [-1.584, 7.171, 23.701]]}, "structure_relaxed_in_r2scan": {"lattice_angstrom": [[6.212, 5.38, 0.0], [-7.765, 2.69, 0.0], [-3.853, 1.347, 39.424]], "species": ["Ir", "Ir", "Ir", "Ir", "Sn", "Sn", "Sn", "Sn", "Ir", "Ir", "Al", "Al", "Al", "Al", "Al", "Al", "Al", "N", "N", "N", "N", "N", "N", "N", "Al", "Al", "Al", "Al", "Al", "Al", "Al", "N", "N", "N", "N", "N", "N", "N", "Al", "Al", "Al", "Al", "Al", "Al", "Al", "N", "N", "N", "N", "N", "N", "N", "Al", "Al", "Al", "Al", "Al", "Al", "Al", "N", "N", "N", "N", "N", "N", "N", "Al", "Al", "Al", "Al", "Al", "Al", "Al", "N", "N", "N", "N", "N", "N", "N", "Al", "Al", "Al", "Al", "Al", "Al", "Al", "N", "N", "N", "N", "N", "N", "N", "Al", "Al", "Al", "Al", "Al", "Al", "Al", "N", "N", "N", "N", "N", "N", "N", "Al", "Al", "Al", "Al", "Al", "Al", "Al", "N", "N", "N", "N", "N", "N", "N", "Al", "Al", "Al", "Al", "Al", "Al", "Al", "N", "N", "N", "N", "N", "N", "N", "Sn", "Sn", "Sn", "Ir", "Sn", "Sn", "Sn", "Ir", "Ir", "Ir", "Sn", "Sn", "Sn", "Sn", "Ir", "Ir", "Ir", "Ir", "Sn", "Sn", "Sn", "Sn", "Ir", "Ir", "Ir", "Ir", "Sn", "Sn", "Sn", "Sn", "Ir", "Ir", "Ir", "Ir", "Sn", "Sn", "Sn", "Sn"], "cartesian_positions_angstrom": [[-1.57, 0.9, -14.496], [-5.44, 2.326, -14.488], [1.602, 3.521, -14.498], [-2.43, 4.924, -14.505], [-0.021, 5.376, -13.299], [-3.088, 2.666, -13.21], [3.869, 4.087, -13.196], [0.726, 1.346, -13.189], [-4.657, 4.488, -12.361], [-1.558, 0.902, -11.886], [1.682, 2.586, -10.353], [-4.631, 2.852, -10.354], [-3.258, 5.318, -10.356], [-0.0, 5.378, -10.35], [-1.53, 2.699, -10.179], [3.087, 5.391, -10.179], [-1.557, 8.047, -10.181], [0.078, 3.574, -9.777], [1.526, 6.348, -9.78], [-1.602, 6.217, -9.781], [-6.241, 3.537, -9.588], [-3.047, 3.584, -9.586], [3.08, 3.634, -9.586], [-1.554, 0.897, -9.582], [0.037, 3.58, -7.818], [1.54, 6.31, -7.819], [-1.576, 6.248, -7.82], [-6.216, 3.574, -7.727], [3.098, 3.595, -7.726], [-3.092, 3.589, -7.726], [-1.553, 0.897, -7.701], [0.0, 5.38, -7.23], [-1.517, 2.698, -7.167], [-1.563, 8.034, -7.168], [3.08, 5.405, -7.168], [-3.108, 5.385, -7.155], [1.55, 2.684, -7.155], [-4.652, 2.689, -7.156], [-4.657, 2.685, -5.265], [-3.102, 5.383, -5.264], [-1.539, 2.697, -5.267], [0.0, 5.38, -5.301], [-0.0, -0.016, -5.268], [1.549, 2.691, -5.264], [3.093, 5.388, -5.268], [-6.215, 3.584, -4.681], [3.106, 3.59, -4.681], [-3.102, 3.585, -4.681], [-1.546, 6.268, -4.678], [-1.553, 0.896, -4.686], [0.004, 3.596, -4.678], [1.543, 6.274, -4.678], [-6.212, 3.586, -2.781], [3.106, 3.586, -2.781], [-3.106, 3.586, -2.781], [-1.553, 6.276, -2.781], [-1.553, 0.897, -2.781], [0.0, 3.586, -2.781], [1.553, 6.276, -2.781], [-4.659, 2.69, -2.193], [-3.106, 5.38, -2.193], [-1.553, 2.69, -2.193], [0.0, 5.38, -2.193], [0.0, 0.0, -2.193], [1.553, 2.69, -2.193], [3.106, 5.38, -2.193], [-4.659, 2.69, -0.294], [-3.106, 5.38, -0.294], [-1.553, 2.69, -0.294], [0.0, 5.38, -0.294], [0.0, 0.0, -0.294], [1.553, 2.69, -0.294], [3.106, 5.38, -0.294], [-6.212, 3.586, 0.294], [3.106, 3.586, 0.294], [-3.106, 3.586, 0.294], [-1.553, 6.276, 0.294], [-1.553, 0.897, 0.294], [0.0, 3.586, 0.294], [1.553, 6.276, 0.294], [-6.212, 3.586, 2.193], [3.106, 3.586, 2.193], [-3.106, 3.586, 2.193], [-1.553, 6.276, 2.193], [-1.553, 0.897, 2.193], [0.0, 3.586, 2.193], [1.553, 6.276, 2.193], [-4.659, 2.69, 2.781], [-3.106, 5.38, 2.781], [-1.553, 2.69, 2.781], [0.0, 5.38, 2.781], [0.0, 0.0, 2.781], [1.553, 2.69, 2.781], [3.106, 5.38, 2.781], [-4.66, 2.689, 4.681], [-3.105, 5.378, 4.681], [-1.555, 2.69, 4.682], [-0.0, 5.379, 4.679], [0.001, 0.001, 4.682], [1.553, 2.691, 4.681], [3.106, 5.378, 4.682], [-6.211, 3.59, 5.275], [3.108, 3.583, 5.275], [-3.11, 3.585, 5.275], [-1.552, 6.276, 5.271], [-1.553, 0.896, 5.268], [-0.0, 3.587, 5.271], [1.552, 6.275, 5.271], [-1.553, 0.896, 7.168], [1.55, 6.268, 7.171], [-1.546, 6.278, 7.171], [-0.006, 3.591, 7.171], [-3.113, 3.579, 7.176], [3.114, 3.583, 7.176], [-6.215, 3.594, 7.176], [3.107, 5.374, 7.753], [-1.558, 2.69, 7.754], [0.003, 0.003, 7.754], [1.55, 2.706, 7.771], [-3.091, 5.372, 7.769], [-4.673, 2.679, 7.77], [-0.0, 5.378, 7.767], [3.123, 5.368, 9.656], [-1.573, 2.678, 9.657], [0.001, 0.022, 9.657], [1.547, 2.73, 9.673], [-3.067, 5.361, 9.669], [-4.696, 2.664, 9.671], [-0.0, 5.378, 9.678], [-1.554, 0.895, 10.173], [3.154, 3.563, 10.23], [-3.15, 3.554, 10.23], [-6.218, 3.638, 10.236], [1.56, 6.223, 10.26], [-0.05, 3.604, 10.263], [-1.513, 6.309, 10.26], [3.645, 3.642, 12.379], [-3.337, 3.086, 12.384], [1.234, 1.345, 12.397], [-1.551, 0.896, 12.291], [1.884, 5.822, 12.477], [-1.326, 6.788, 12.471], [-0.56, 3.531, 12.476], [1.569, 3.554, 13.91], [-2.385, 4.942, 13.896], [-5.414, 2.268, 13.903], [-0.006, 5.383, 15.327], [3.901, 4.047, 15.522], [-3.089, 2.682, 15.523], [0.782, 1.342, 15.538], [-2.261, 4.947, 16.697], [1.519, 3.64, 16.676], [-5.439, 2.18, 16.676], [-1.548, 0.895, 16.678], [-0.78, 3.139, 18.123], [-4.666, 4.477, 18.042], [2.323, 5.831, 18.121], [-1.546, 7.165, 18.147], [-2.333, 4.912, 19.456], [1.556, 3.571, 19.434], [-5.41, 2.266, 19.431], [-1.537, 0.908, 19.438], [0.023, 5.384, 20.793], [3.89, 4.036, 20.757], [-3.084, 2.692, 20.843], [0.811, 1.358, 20.833], [-2.351, 4.996, 22.192], [1.616, 3.613, 22.192], [-5.43, 2.236, 22.147], [-1.556, 0.832, 22.184], [-0.784, 3.13, 23.369], [-4.655, 4.485, 23.552], [2.334, 5.836, 23.558], [-1.551, 7.179, 23.575]]}}, {"contact_face": "(10-10)", "contact_strains_percent": [3.8, -4.5], "area_angstrom2": 66.8, "formula": "Al72Ir25N72Sn27", "electron_barrier_eV": 3.34, "hole_barrier_eV": 2.27, "interface_energy_J_per_m2": 2.18, "rough_electron_barrier_at_the_opposite_face_eV": 2.55, "k_mesh": [6, 2, 1], "largest_force_eV_per_angstrom": 0.028, "relaxation_settled": true, "thickest_mixed_layer_angstrom": 0.0, "contact_atoms": 52, "contact_atoms_over_3.6_angstrom_from_the_semiconductors": 36, "structure_from_the_learned_potential": {"lattice_angstrom": [[4.659, 2.69, 0.0], [-6.212, 10.759, 0.0], [1.829, -2.492, 37.961]], "species": ["Sn", "Sn", "Sn", "Ir", "Ir", "Ir", "Ir", "Ir", "Sn", "Sn", "Sn", "Ir", "Al", "Al", "Al", "Al", "Al", "Al", "Al", "Al", "N", "N", "N", "N", "N", "N", "N", "N", "Al", "Al", "Al", "Al", "Al", "Al", "Al", "Al", "N", "N", "N", "N", "N", "N", "N", "N", "Al", "Al", "Al", "Al", "Al", "Al", "Al", "Al", "N", "N", "N", "N", "N", "N", "N", "N", "Al", "Al", "Al", "Al", "Al", "Al", "Al", "Al", "N", "N", "N", "N", "N", "N", "N", "N", "Al", "Al", "Al", "Al", "Al", "Al", "Al", "Al", "N", "N", "N", "N", "N", "N", "N", "N", "Al", "Al", "Al", "Al", "Al", "Al", "Al", "Al", "N", "N", "N", "N", "N", "N", "N", "N", "Al", "Al", "Al", "Al", "Al", "Al", "Al", "Al", "N", "N", "N", "N", "N", "N", "N", "N", "Al", "Al", "Al", "Al", "Al", "Al", "Al", "Al", "N", "N", "N", "N", "N", "N", "N", "N", "Al", "Al", "Al", "Al", "Al", "Al", "Al", "Al", "N", "N", "N", "N", "N", "N", "N", "N", "Sn", "Sn", "Sn", "Ir", "Sn", "Sn", "Sn", "Ir", "Ir", "Ir", "Ir", "Ir", "Ir", "Sn", "Sn", "Sn", "Sn", "Sn", "Sn", "Ir", "Ir", "Ir", "Ir", "Ir", "Ir", "Sn", "Sn", "Sn", "Sn", "Sn", "Sn", "Ir", "Ir", "Ir", "Ir", "Ir", "Ir", "Sn", "Sn", "Sn"], "cartesian_positions_angstrom": [[1.26, 6.072, -14.3], [3.295, 2.443, -14.286], [-0.863, 9.646, -14.27], [-3.043, 10.765, -13.045], [-3.295, 5.731, -13.001], [3.336, 4.988, -12.978], [1.29, 3.561, -12.822], [-0.895, 7.358, -12.776], [0.895, 1.059, -12.625], [-0.97, 4.786, -12.595], [-3.265, 8.268, -12.619], [-0.941, 11.977, -12.44], [1.51, 8.098, -10.378], [-3.075, 10.77, -10.365], [3.112, 5.328, -10.372], [1.547, 2.759, -10.281], [-1.492, 8.026, -10.27], [-1.533, 13.342, -10.172], [-0.079, 10.829, -10.17], [-0.002, 5.385, -10.052], [1.576, 6.288, -9.734], [1.564, 0.916, -9.719], [-3.081, 8.962, -9.712], [3.138, 3.561, -9.692], [-0.003, 9.005, -9.689], [-0.024, 3.568, -9.643], [-1.587, 6.261, -9.635], [-1.615, 11.62, -9.512], [1.576, 6.29, -7.772], [1.562, 0.901, -7.762], [3.11, 3.587, -7.757], [-3.098, 8.971, -7.759], [0.004, 8.969, -7.754], [-0.005, 3.566, -7.73], [-1.576, 6.282, -7.725], [-1.571, 11.645, -7.648], [0.009, 5.384, -7.219], [1.562, 2.688, -7.185], [3.099, 5.374, -7.179], [-1.55, 8.077, -7.183], [0.005, 0.016, -7.173], [1.544, 8.063, -7.175], [-4.643, 8.065, -7.171], [-3.13, 10.745, -7.15], [-4.649, 8.065, -5.258], [-3.117, 10.752, -5.248], [1.55, 8.066, -5.262], [-1.551, 8.072, -5.265], [3.102, 5.378, -5.264], [0.005, 5.381, -5.278], [0.002, 0.01, -5.258], [1.557, 2.689, -5.266], [-1.553, 11.656, -4.698], [1.551, 0.901, -4.68], [0.0, 8.964, -4.686], [-3.103, 8.961, -4.68], [1.551, 6.274, -4.69], [-1.551, 6.274, -4.7], [3.105, 3.587, -4.687], [-0.0, 3.588, -4.7], [-1.553, 11.656, -2.781], [1.553, 0.897, -2.781], [0.0, 8.966, -2.781], [-3.106, 8.966, -2.781], [1.553, 6.276, -2.781], [-1.553, 6.276, -2.781], [3.106, 3.586, -2.781], [0.0, 3.586, -2.781], [-4.659, 8.069, -2.193], [-3.106, 10.759, -2.193], [1.553, 8.069, -2.193], [-1.553, 8.069, -2.193], [3.106, 5.38, -2.193], [0.0, 5.38, -2.193], [0.0, 0.0, -2.193], [1.553, 2.69, -2.193], [-4.659, 8.069, -0.294], [-3.106, 10.759, -0.294], [1.553, 8.069, -0.294], [-1.553, 8.069, -0.294], [3.106, 5.38, -0.294], [0.0, 5.38, -0.294], [0.0, 0.0, -0.294], [1.553, 2.69, -0.294], [-1.553, 11.656, 0.294], [1.553, 0.897, 0.294], [0.0, 8.966, 0.294], [-3.106, 8.966, 0.294], [1.553, 6.276, 0.294], [-1.553, 6.276, 0.294], [3.106, 3.586, 0.294], [0.0, 3.586, 0.294], [-1.553, 11.656, 2.193], [1.553, 0.897, 2.193], [0.0, 8.966, 2.193], [-3.106, 8.966, 2.193], [1.553, 6.276, 2.193], [-1.553, 6.276, 2.193], [3.106, 3.586, 2.193], [0.0, 3.586, 2.193], [-4.659, 8.069, 2.781], [-3.106, 10.759, 2.781], [1.553, 8.069, 2.781], [-1.553, 8.069, 2.781], [3.106, 5.38, 2.781], [0.0, 5.38, 2.781], [0.0, 0.0, 2.781], [1.553, 2.69, 2.781], [-4.658, 8.068, 4.683], [-3.104, 10.756, 4.676], [1.553, 8.07, 4.683], [-1.553, 8.069, 4.69], [3.106, 5.384, 4.672], [-0.002, 5.382, 4.676], [0.004, -0.003, 4.672], [1.556, 2.691, 4.681], [-1.555, 11.654, 5.276], [1.555, 0.89, 5.265], [0.003, 8.966, 5.285], [-3.11, 8.967, 5.287], [1.55, 6.275, 5.276], [-1.553, 6.272, 5.287], [3.116, 3.592, 5.257], [-0.004, 3.59, 5.264], [3.128, 3.599, 7.145], [-4.657, 11.649, 7.155], [-0.005, 3.592, 7.155], [-1.557, 11.658, 7.171], [1.554, 6.272, 7.172], [0.001, 8.967, 7.188], [-3.118, 8.972, 7.189], [-1.554, 6.262, 7.189], [1.567, 2.698, 7.677], [-1.562, 8.063, 7.757], [-1.552, 2.696, 7.77], [-6.206, 10.755, 7.771], [1.549, 8.054, 7.79], [-0.015, 10.764, 7.789], [0.012, 5.371, 7.794], [-3.108, 10.774, 7.794], [1.598, 2.713, 9.526], [-1.515, 8.089, 9.634], [-1.532, 2.688, 9.679], [0.01, 0.015, 9.681], [1.499, 8.05, 9.698], [0.046, 5.314, 9.699], [-0.044, 10.719, 9.698], [-3.137, 10.829, 9.699], [-1.536, 6.241, 10.181], [-3.127, 8.994, 10.177], [3.106, 3.585, 10.195], [1.521, 0.97, 10.244], [0.05, 3.519, 10.245], [-0.011, 8.958, 10.267], [-1.558, 11.663, 10.34], [1.559, 6.266, 10.338], [0.724, 2.214, 12.045], [-1.605, 6.41, 12.26], [-3.022, 8.85, 12.254], [3.073, 3.568, 12.372], [1.788, 5.822, 12.537], [-1.838, 12.082, 12.545], [-0.006, 8.957, 13.509], [-4.588, 8.79, 14.303], [-2.446, 5.083, 14.309], [-0.091, 6.428, 14.363], [-2.232, 10.132, 14.363], [-0.41, 1.552, 14.572], [1.911, 2.901, 14.565], [-4.406, 11.187, 15.545], [-0.286, 4.028, 15.559], [-2.333, 7.614, 15.576], [3.073, 3.577, 16.846], [1.031, 7.141, 16.736], [-1.064, 10.772, 16.732], [-1.448, 3.376, 17.919], [-3.532, 6.93, 17.872], [-5.572, 10.519, 17.904], [0.873, 4.711, 17.939], [-1.172, 8.288, 17.907], [-3.247, 11.851, 17.927], [0.763, 2.234, 19.026], [-1.346, 5.832, 19.034], [-3.394, 9.374, 19.021], [2.074, 5.375, 20.258], [-0.012, 8.964, 20.252], [-2.074, 12.567, 20.247], [-2.486, 5.175, 21.417], [-4.533, 8.727, 21.411], [-0.39, 1.573, 21.361], [-0.124, 6.456, 21.348], [-2.238, 10.115, 21.331], [1.92, 2.901, 21.391], [-0.267, 4.035, 22.55], [-2.306, 7.643, 22.471], [-4.406, 11.206, 22.552]]}, "structure_relaxed_in_r2scan": {"lattice_angstrom": [[4.659, 2.69, 0.0], [-6.212, 10.759, 0.0], [1.814, -2.518, 37.958]], "species": ["Sn", "Sn", "Sn", "Ir", "Ir", "Ir", "Ir", "Ir", "Sn", "Sn", "Sn", "Ir", "Al", "Al", "Al", "Al", "Al", "Al", "Al", "Al", "N", "N", "N", "N", "N", "N", "N", "N", "Al", "Al", "Al", "Al", "Al", "Al", "Al", "Al", "N", "N", "N", "N", "N", "N", "N", "N", "Al", "Al", "Al", "Al", "Al", "Al", "Al", "Al", "N", "N", "N", "N", "N", "N", "N", "N", "Al", "Al", "Al", "Al", "Al", "Al", "Al", "Al", "N", "N", "N", "N", "N", "N", "N", "N", "Al", "Al", "Al", "Al", "Al", "Al", "Al", "Al", "N", "N", "N", "N", "N", "N", "N", "N", "Al", "Al", "Al", "Al", "Al", "Al", "Al", "Al", "N", "N", "N", "N", "N", "N", "N", "N", "Al", "Al", "Al", "Al", "Al", "Al", "Al", "Al", "N", "N", "N", "N", "N", "N", "N", "N", "Al", "Al", "Al", "Al", "Al", "Al", "Al", "Al", "N", "N", "N", "N", "N", "N", "N", "N", "Al", "Al", "Al", "Al", "Al", "Al", "Al", "Al", "N", "N", "N", "N", "N", "N", "N", "N", "Sn", "Sn", "Sn", "Ir", "Sn", "Sn", "Sn", "Ir", "Ir", "Ir", "Ir", "Ir", "Ir", "Sn", "Sn", "Sn", "Sn", "Sn", "Sn", "Ir", "Ir", "Ir", "Ir", "Ir", "Ir", "Sn", "Sn", "Sn", "Sn", "Sn", "Sn", "Ir", "Ir", "Ir", "Ir", "Ir", "Ir", "Sn", "Sn", "Sn"], "cartesian_positions_angstrom": [[1.244, 6.082, -14.25], [3.328, 2.478, -14.248], [-0.834, 9.683, -14.244], [-3.044, 10.779, -13.062], [-3.294, 5.776, -13.006], [3.366, 4.99, -13.0], [1.278, 3.581, -12.865], [-0.9, 7.363, -12.846], [0.921, 1.077, -12.598], [-0.986, 4.793, -12.571], [-3.25, 8.303, -12.598], [-0.936, 11.994, -12.482], [1.504, 8.1, -10.398], [-3.062, 10.78, -10.395], [3.11, 5.321, -10.395], [1.548, 2.775, -10.307], [-1.481, 8.02, -10.301], [-1.534, 13.336, -10.187], [-0.088, 10.832, -10.19], [-0.003, 5.381, -10.067], [1.574, 6.287, -9.723], [1.563, 0.919, -9.732], [-3.081, 8.961, -9.729], [3.135, 3.56, -9.681], [-0.007, 9.004, -9.681], [-0.029, 3.563, -9.638], [-1.59, 6.261, -9.633], [-1.615, 11.62, -9.497], [1.575, 6.288, -7.788], [1.565, 0.902, -7.789], [3.11, 3.585, -7.77], [-3.095, 8.972, -7.788], [0.002, 8.97, -7.77], [-0.007, 3.562, -7.745], [-1.578, 6.281, -7.742], [-1.57, 11.645, -7.655], [0.005, 5.382, -7.208], [1.56, 2.686, -7.177], [3.096, 5.373, -7.17], [-1.552, 8.077, -7.176], [0.008, 0.018, -7.166], [1.542, 8.063, -7.168], [-4.639, 8.067, -7.165], [-3.132, 10.744, -7.145], [-4.647, 8.065, -5.264], [-3.119, 10.751, -5.254], [1.549, 8.065, -5.268], [-1.553, 8.073, -5.271], [3.101, 5.377, -5.269], [0.003, 5.381, -5.285], [0.003, 0.012, -5.264], [1.556, 2.688, -5.272], [-1.552, 11.656, -4.695], [1.552, 0.901, -4.673], [-0.0, 8.964, -4.681], [-3.103, 8.962, -4.673], [1.55, 6.274, -4.684], [-1.552, 6.274, -4.694], [3.104, 3.587, -4.681], [-0.001, 3.588, -4.694], [-1.553, 11.656, -2.781], [1.553, 0.897, -2.781], [0.0, 8.966, -2.781], [-3.106, 8.966, -2.781], [1.553, 6.276, -2.781], [-1.553, 6.276, -2.781], [3.106, 3.586, -2.781], [0.0, 3.586, -2.781], [-4.659, 8.069, -2.193], [-3.106, 10.759, -2.193], [1.553, 8.069, -2.193], [-1.553, 8.069, -2.193], [3.106, 5.38, -2.193], [0.0, 5.38, -2.193], [0.0, 0.0, -2.193], [1.553, 2.69, -2.193], [-4.659, 8.069, -0.294], [-3.106, 10.759, -0.294], [1.553, 8.069, -0.294], [-1.553, 8.069, -0.294], [3.106, 5.38, -0.294], [0.0, 5.38, -0.294], [0.0, 0.0, -0.294], [1.553, 2.69, -0.294], [-1.553, 11.656, 0.294], [1.553, 0.897, 0.294], [0.0, 8.966, 0.294], [-3.106, 8.966, 0.294], [1.553, 6.276, 0.294], [-1.553, 6.276, 0.294], [3.106, 3.586, 0.294], [0.0, 3.586, 0.294], [-1.553, 11.656, 2.193], [1.553, 0.897, 2.193], [0.0, 8.966, 2.193], [-3.106, 8.966, 2.193], [1.553, 6.276, 2.193], [-1.553, 6.276, 2.193], [3.106, 3.586, 2.193], [0.0, 3.586, 2.193], [-4.659, 8.069, 2.781], [-3.106, 10.759, 2.781], [1.553, 8.069, 2.781], [-1.553, 8.069, 2.781], [3.106, 5.38, 2.781], [0.0, 5.38, 2.781], [0.0, 0.0, 2.781], [1.553, 2.69, 2.781], [-4.658, 8.067, 4.689], [-3.104, 10.754, 4.679], [1.551, 8.072, 4.689], [-1.553, 8.069, 4.697], [3.104, 5.385, 4.676], [-0.003, 5.384, 4.679], [0.004, -0.004, 4.676], [1.556, 2.691, 4.686], [-1.555, 11.652, 5.267], [1.557, 0.889, 5.254], [0.001, 8.967, 5.286], [-3.109, 8.967, 5.283], [1.549, 6.277, 5.267], [-1.554, 6.273, 5.283], [3.118, 3.593, 5.248], [-0.004, 3.594, 5.254], [3.13, 3.6, 7.143], [-4.654, 11.645, 7.15], [-0.007, 3.596, 7.15], [-1.555, 11.656, 7.17], [1.551, 6.274, 7.17], [0.0, 8.966, 7.201], [-3.118, 8.972, 7.195], [-1.554, 6.263, 7.195], [1.565, 2.697, 7.648], [-1.566, 8.062, 7.757], [-1.553, 2.7, 7.745], [-6.203, 10.754, 7.745], [1.552, 8.053, 7.78], [-0.014, 10.766, 7.78], [0.012, 5.372, 7.784], [-3.106, 10.774, 7.784], [1.599, 2.717, 9.5], [-1.52, 8.089, 9.647], [-1.538, 2.686, 9.665], [0.004, 0.015, 9.665], [1.5, 8.045, 9.701], [0.047, 5.314, 9.702], [-0.048, 10.726, 9.701], [-3.14, 10.833, 9.702], [-1.535, 6.236, 10.183], [-3.132, 9.002, 10.183], [3.103, 3.585, 10.134], [1.512, 0.979, 10.214], [0.05, 3.51, 10.214], [-0.009, 8.961, 10.241], [-1.564, 11.676, 10.328], [1.565, 6.257, 10.328], [0.714, 2.206, 12.004], [-1.613, 6.41, 12.267], [-3.02, 8.846, 12.268], [3.075, 3.569, 12.355], [1.793, 5.827, 12.547], [-1.822, 12.09, 12.547], [-0.021, 8.955, 13.466], [-4.592, 8.777, 14.317], [-2.463, 5.085, 14.315], [-0.081, 6.424, 14.355], [-2.238, 10.166, 14.352], [-0.408, 1.547, 14.564], [1.905, 2.907, 14.539], [-4.425, 11.201, 15.561], [-0.293, 4.01, 15.563], [-2.338, 7.616, 15.573], [3.073, 3.57, 16.827], [1.035, 7.142, 16.737], [-1.062, 10.778, 16.737], [-1.443, 3.368, 17.943], [-3.519, 6.935, 17.877], [-5.569, 10.521, 17.938], [0.869, 4.717, 17.943], [-1.174, 8.29, 17.894], [-3.244, 11.847, 17.945], [0.762, 2.235, 19.048], [-1.339, 5.836, 19.04], [-3.383, 9.374, 19.037], [2.066, 5.361, 20.265], [-0.006, 8.965, 20.245], [-2.088, 12.564, 20.263], [-2.486, 5.15, 21.421], [-4.55, 8.726, 21.418], [-0.402, 1.564, 21.423], [-0.129, 6.48, 21.372], [-2.22, 10.102, 21.368], [1.916, 2.9, 21.396], [-0.265, 4.042, 22.546], [-2.325, 7.628, 22.47], [-4.402, 11.201, 22.547]]}}], "notes_on_the_results": {"notes": ["the search could add or remove atoms at the chemical potentials given, as if from a reservoir, and the interface energy includes what that gained; had the two crystals been their only source, with pure elements left over, the same cells would give 2.22 J/m², or less if those elements reacted in turn"]}, "run_times": ["structure search with the learned potential PET-MAD, 2 runs (174 to 196 atoms): 888 to 971 s each on 16 vCPUs (AMD EPYC).", "r²SCAN relaxation in our DFT code, 2 runs (174 to 196 atoms): 158 to 666 s each on 16 vCPUs (AMD EPYC).", "r²SCAN single point in our DFT code (174 atoms): 1,022 s on 16 vCPUs (AMD EPYC).", "r²SCAN single point in our DFT code (196 atoms): 208 s on 16 vCPUs (AMD EPYC)."]}